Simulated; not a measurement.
{"formula": "TaNbMo2", "space_group": "F-43m", "property": "plasma frequency and Fermi velocity", "method": {"name": "r²SCAN", "program": "The DFT code and BoltzTraP2 26.3.1", "known_error": "In our tests on 28 metals, its plasma frequencies missed the measured ones by 13% in the median and were mostly too high, most of all in the magnets Fe and FeSn, at 1.7 and 2.6 times the measured."}, "notes": ["BoltzTraP2 interpolated the bands from 120 irreducible k-points. The sums over the Fermi surface are at 300 K, without spin–orbit coupling. The plasma frequency is Drude's, unscreened. All electrons are taken to have one mean free path λ, which isn't calculated. Correlations that make electrons heavier are left out."], "values": {"plasma_frequency_eV": 8.01, "rms_fermi_velocity_1e5_m_per_s": 8.07, "resistivity_times_mean_free_path_1e-16_ohm_m2": 6.68}, "structure": {"cell": {"a": 6.433}, "sites": [["Ta", "4a", 0, 0, 0], ["Nb", "4c", 0.25, 0.25, 0.25], ["Mo", "4b", 0.5, 0.5, 0.5], ["Mo", "4d", 0.75, 0.75, 0.75]], "relaxed_in": "r²SCAN", "starting_structure": "a calculated one from the Open Quantum Materials Database"}, "ground_state": {"method": "r²SCAN", "program": "dft", "energy_above_hull_meV_per_atom": 79, "magnetic_order": "none"}, "notes_on_the_results": {"notes": ["On their own k-mesh, these sums have 0.63 states per eV and atom at the Fermi level.", "The remaining notes are on the crystal's structure and ground state.", "Another structure of this formula, one from OQMD in space group P4/mmm, lies 78 meV per atom below the crystal."]}, "run_times": {"this_property": ["r²SCAN single point with band energies, 3 runs (4 atoms, 9×9×9 k-mesh): from 9 s (bands at 47 k-points) to 28 s (bands at 320 k-points) on 4 vCPUs (Intel Xeon), summing to 51 s.", "BoltzTraP2, band interpolation and Boltzmann transport, 2 runs (4 atoms, 5 bands): 12 s (47 irreducible k-points) and 18 s (120 irreducible k-points) on 4 vCPUs (AMD EPYC).", "Together these used 5.4 vCPU-minutes."]}}